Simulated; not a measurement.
{"formula": "SrAuIn3", "space_group": "I4mm", "property": "optical response and colour of a metal", "method": {"name": "r²SCAN", "program": "dft", "known_error": "In our tests on 21 metals, its reflectance near 633 nm missed the measured one by 4 percentage points in the median, but by 19 to 28 in copper, TiN and AuAl₂, and in an earlier test by 38 in VN."}, "notes": ["The spectrum is that of independent particles, without local fields or spin–orbit coupling. The free electrons' damping isn't calculated, but taken as 0.1 eV. The transitions between bands are smeared by 0.1 eV, and their lifetimes, which would smooth peaks and dips, are left out.", "A reflectance is a flat surface's at normal incidence, and the colour is that of its mirror reflection in daylight. They and ε are means over polarisations. The film is free-standing and has that mean ε, and the sunlight is AM1.5G. The sphere is far smaller than the wavelength, and a value for a range is a mean over photon energy. The dip is the lowest clear local minimum from 390 to 750 nm, and its place is only rough.", "r²SCAN puts the filled d bands of Au too high, so any transitions from them begin too low, in a true metal by some tenths of an eV.", "The lowest plasmon is taken as the first energy at which ε₁ rises through zero with an ε₂ under 2, or under 5 if that zero is sharp. The strongest peak of energy loss can lie far higher. Over 8 eV ε₁ often grazes zero, so the plasmon can be many eV wide, and another zero could have counted. Its energy hasn't been tested against measurement."], "values": {"unscreened_plasma_energy_of_free_electrons_eV": 5.69, "least_unscreened_plasma_energy_over_polarisations_eV": 5.5, "polarisation_of_plasmon_and_onset": "none, as they are those of the mean ε", "lowest_plasmon_eV": 11.0, "interband_onset_eV": null, "reflectance_percent": {"450 nm": 61, "550 nm": 57, "633 nm": 63, "650 nm": 63}, "permittivity_at_633_nm": {"ε1": -6.5, "ε2": 20}, "dip_in_reflectance": {"wavelength_nm": 520, "reflectance_percent": 55}, "interband_ε2": {"0.5 eV": 21, "0.75 eV": 20, "1 eV": 20, "1.25 eV": 20, "1.5 eV": 27, "2 eV": 18, "3 eV": 13, "5 eV": 3.6}, "plasmonic_quality_−ε1/ε2_at_633_nm": 0.33, "colour_CIELAB": {"L*": 81, "a*": 5, "b*": -2, "C*": 5}, "sunlight_absorbed_by_an_opaque_piece_percent": 37, "daylight_through_a_10_nm_film_percent": 24, "width_of_hyperbolic_range_eV": 0.0, "absorption_of_a_small_sphere_in_water_um2_per_um3": {"400 to 700 nm": 15, "700 to 1350 nm": 5.8}, "mean_interband_ε2_from_800_to_2500_nm": 21}, "structure": {"cell": {"a": 4.619, "c": 12.396}, "sites": [["Sr", "2a", 0, 0, 0], ["Au", "2a", 0, 0, 0.3964], ["In", "2a", 0, 0, 0.6135], ["In", "4b", 0, 0.5, 0.2652]], "relaxed_in": "r²SCAN", "starting_structure": "a calculated one from the Materials Project"}, "ground_state": {"method": "r²SCAN", "program": "dft", "energy_above_hull_meV_per_atom": 0, "magnetic_order": "none"}, "notes_on_the_results": {"notes": ["The free electrons' plasma energy is 5.69 eV (5.8 across c and 5.5 along c). The mean ε₁ first rises through zero at 1.28 eV, but with an ε₂ of 22 that is too damped to count as a plasmon. The lowest zero that is sharp, or has little loss, is the plasmon at 11.00 eV.", "Up to 8 eV, the mean ε₂ of the transitions between bands has a local peak of 28 at 1.6 eV. It is already over 1 at 0.3 eV, the lowest energy that is looked at, so no onset is given. A clear window, in which it stays under 1 just above the plasmon, is looked for only where the plasmon lies under 5 eV.", "At 633 nm, by axis, ε is −13 + 18i across c and 5.5 + 22i along c. Depending on the polarisation, it reflects 68% across c and 52% along c, a contrast of 16 points.", "The absorption of a small sphere of it in water has no strong, clear peak between 0.5 and 5 eV, but rises to 134 μm² per μm³ by 5 eV. The sphere's plasmon needs ε₁ near −3.5 and a small ε₂.", "From 1.48 eV to 2.46 eV, ε₁ is negative for one polarisation and positive for another, and that is the widest of several such stretches. But to count as hyperbolic it has to be larger in size than ε₂ in both, and no such range is 0.05 eV wide. Within that stretch it comes nearest at 1.75 eV, where ε is −16 + 29i across c and 9.0 + 17i along c."]}, "run_times": {"this_property": ["r²SCAN single point with independent-particle optics (5 atoms, 512 k-points, 42 empty bands, k·p interpolation between the k-points): 16 min on 4 vCPUs (AMD EPYC)."]}}